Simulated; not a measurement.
{"formula": "AlAs", "space_group": "F-43m", "property": "Pockels effect", "method": {"name": "r²SCAN perturbation theory for χ⁽²⁾, the Raman tensors, the Born charges and the vibrations at Γ, in a clamped cell at 0 K and at low optical frequency", "program": "The DFT code, with our own scripts for combining those by Veithen, Gonze and Ghosez's formula", "known_error": "In our tests on ten bulk crystals with gaps over 1.5 eV in r²SCAN, a main entry was typically 16% from the measured one and 0.6 to 1.3 times it, but three or four times off against films of AlN and GaN, and other entries were rougher."}, "notes": ["r is in Voigt's notation, with x, y and z along a, b and c. Symmetry gives the entries that aren't listed, and all change sign in the inverted crystal.", "Each largest value is over all polarisations of the light and directions of the field. The field's sense, which isn't given, is the one that makes r positive, and its parts' signs follow that.", "A field E changes the refractive index n by −n³rE/2.", "A direction in square brackets is a lattice vector's.", "The remaining notes are on the crystal's structure and ground state.", "The gap in r²SCAN is typically 20 to 30% too narrow, by our tests."], "structure": {"cell": {"a": 5.678}, "sites": [["Al", "4a", 0, 0, 0], ["As", "4c", 0.25, 0.25, 0.25]], "relaxed_in": "r²SCAN", "starting_structure": "a measured one from the Crystallography Open Database"}, "values": {"largest_r_pm_per_V": 1.11, "largest_n3r_pm_per_V": 26.0, "largest_n3r_over_the_permittivity_along_the_field_pm_per_V": 2.55, "of_the_largest_r": {"light_polarised": "along [111]", "field": "along [111]", "electrons_part_pm_per_V": 1.8, "ions_part_pm_per_V": -0.7, "clamped_permittivity_along_the_field": 10.2, "vibrations_that_give_most": [{"frequency_cm-1": 358, "part_pm_per_V": -0.7, "kinetic_energy": "74% on Al and 26% on As"}]}, "r_pm_per_V": {"r41": -0.96}, "electrons_parts_pm_per_V": {"r41": -1.56}, "ions_parts_pm_per_V": {"r41": 0.6}, "refractive_index": 2.865}, "measured": ["Measured: refractive index 3.18 (near the band-gap wavelength).", "Measured: refractive index 3.3 (zincblende, about 540-590 nm where possible).", "Measured: refractive index 3.1 (zincblende, 300 K)."], "ground_state": {"method": "r²SCAN", "program": "dft", "energy_above_hull_meV_per_atom": 0, "magnetic_order": "none"}, "notes_on_the_results": {"notes": ["The electrons' response keeps r²SCAN's own gap, which is about 1.8 eV on its k-mesh, though a mesh can miss the band edges. The cell is clamped, as above its acoustic resonances, so the part that a piezoelectric strain adds is left out.", "The product n³r is largest for about the same light and field as r.", "The ratio of n³r to the clamped permittivity along the field is largest for about the same light and field as r."]}, "run_times": {"this_property": ["r²SCAN DFPT Raman tensors and χ⁽²⁾ with their ground state (2 atoms, 6×6×6 k-mesh, 8×8×8 k-mesh for the field's response in a reduced basis): 51 s on 16 vCPUs (AMD EPYC).", "r²SCAN DFPT Γ-point phonons, permittivity and Born charges with their ground state (2 atoms, 7×7×7 k-mesh, 8×8×8 k-mesh for the field's response in a reduced basis): 24 s on 4 vCPUs (Intel Xeon).", "Together these used 15 vCPU-minutes."]}}